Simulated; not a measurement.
{"formula": "CsPbYI6", "space_group": "P312", "property": "effective masses", "method": {"name": "r²SCAN+rVV10 without spin–orbit coupling or phonons, as the bare bands' conductivity masses, averaged over each edge's carriers at 300 K", "program": "The DFT code and BoltzTraP2 26.3.1"}, "notes": ["A carrier's mass is the harmonic mean over directions.", "The distance to the next band is the least at one k-point, among the states within 0.1 eV of the edge.", "Spin–orbit coupling on its heavy atoms can change the masses markedly.", "Coordinates of k are in the reciprocal axes of the conventional cell.", "The remaining notes are on the crystal's structure and ground state.", "The gap of a halide in r²SCAN+rVV10 is typically 25 to 35% too narrow, by our tests.", "With spin–orbit coupling a gap in r²SCAN+rVV10 is usually too narrow, so it needn't be nearer the real one than the gap without."], "caution": "Some of these results are doubtful; see the notes after them.", "structure": {"cell": {"a": 8.143, "c": 7.832}, "sites": [["Cs", "1a", 0, 0, 0], ["Pb", "1d", "1/3", "2/3", 0.5], ["Y", "1f", "2/3", "1/3", 0.5], ["I", "6l", 0.39, 0.0168, 0.732]], "relaxed_in": "r²SCAN+rVV10", "starting_structure": "a calculated one from the Alexandria database"}, "values": {"electron_mass_mₑ": 4.6, "electron_masses_by_direction_mₑ": {"in the ab plane": 3.2, "along c": 35}, "electron_density_of_states_mass_mₑ": 6.6, "effective_density_of_conduction_states_at_300_K_per_cm3": 4.3e+20, "conduction_bottom_at": "near k = (0.33, 0.33, 0.32)", "distance_to_the_next_conduction_band_eV": 0.04, "hole_mass_mₑ": 4.0, "hole_masses_by_direction_mₑ": {"in the ab plane": 3.5, "along c": 5.2}, "hole_density_of_states_mass_mₑ": 4.3, "effective_density_of_valence_states_at_300_K_per_cm3": 2.2e+20, "valence_top_at": "near k = (0.33, 0.33, 0.32)", "distance_to_the_next_valence_band_eV": 0.3}, "ground_state": {"method": "r²SCAN+rVV10", "program": "dft", "energy_above_hull_meV_per_atom": 45, "magnetic_order": "none"}, "notes_on_the_results": {"on_the_method": {"known_error": "We have no test on bands as narrow as its electrons' and holes', whose masses depend strongly on the functional, and whose real carriers often hop as small polarons."}}, "run_times": {"this_property": ["r²SCAN+rVV10 single point with band energies, 3 runs (9 atoms, 3×3×3 k-mesh): from 15 s (bands at 2 k-points) to 26 s (bands at 24 k-points) on 4 vCPUs (Intel Xeon), summing to 66 s.", "r²SCAN+rVV10 single point with band energies, 3 runs (9 atoms, 3×3×3 k-mesh): from 18 s to 73 s (both of those: bands at 320 k-points) on 16 vCPUs, summing to 2.1 min.", "BoltzTraP2, band interpolation and Boltzmann transport (9 atoms, 8 bands, 136 irreducible k-points): 4 s on 4 vCPUs (AMD EPYC).", "Together these used 39 vCPU-minutes."]}}